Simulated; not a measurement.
{"formula": "BaRh6As4", "space_group": "P-6m2", "property": "electric field gradients and quadrupole couplings", "method": {"name": "r²SCAN", "program": "dft", "known_error": "In our tests on 74 crystals, 83 quadrupole couplings of various elements lay typically 10% from the measured ones, and within 25% four times in five, though small ones can be far off."}, "notes": ["The gradients are for atoms at rest. Vzz is the tensor's principal value of largest size. A coupling is the size of eQVzz/h, for the isotope's tabulated quadrupole moment Q (Stone, IAEA, INDC(NDS)-0833, 2021). A site's number counts its element's sites in the structure's order."], "caution": "Some of these results are doubtful; see the notes after them.", "structure": {"cell": {"a": 7.28, "c": 3.895}, "sites": [["Ba", "1a", 0, 0, 0], ["Rh", "3j", 0.5346, 0.4654, 0], ["Rh", "3k", 0.2042, 0.7958, 0.5], ["As", "1c", "1/3", "2/3", 0], ["As", "3k", 0.8054, 0.1946, 0.5]], "relaxed_in": "r²SCAN", "starting_structure": "a calculated one from the Open Quantum Materials Database"}, "values": {"sites": {"Ba": {"Vzz_1e21_V_per_m2": -1.14, "asymmetry": 0.0, "isotope": "137Ba", "quadrupole_coupling_size_MHz": 6.52, "highest_NQR_line_MHz": 3.26}, "Rh1": {"Vzz_1e21_V_per_m2": 0.93, "asymmetry": 0.36}, "Rh2": {"Vzz_1e21_V_per_m2": 3.04, "asymmetry": 0.28}, "As1": {"Vzz_1e21_V_per_m2": -1.09, "asymmetry": 0.0, "Vzz_axis": "along c", "isotope": "75As", "quadrupole_coupling_size_MHz": 8.23, "highest_NQR_line_MHz": 4.12}, "As2": {"Vzz_1e21_V_per_m2": 5.25, "asymmetry": 0.56, "Vzz_axis": "at right angles to c", "isotope": "75As", "quadrupole_coupling_size_MHz": 39.5, "highest_NQR_line_MHz": 20.8}}}, "ground_state": {"method": "r²SCAN", "program": "dft", "energy_above_hull_meV_per_atom": 98, "magnetic_order": "none"}, "notes_on_the_results": {"notes": ["By Löwdin's projections, As1's p orbital along the axis of Vzz holds 1.13 electrons, and the two across it 1.13 each on average; As2's p orbital along the axis of Vzz holds 1.06 electrons, and the two across it 1.17 each on average. These counts move charge from anions to cations, so they compare only between sites with like neighbours, and to about 0.03 electron. In our tests an imbalance of under 0.2 electron followed the gradient poorly.", "At Ba, Rh1 and Rh2, a coarser mesh of k-points may change the gradient by up to a quarter, or by 0.04 × 10²¹ V/m² where it is small."]}, "run_times": {"this_property": ["r²SCAN single point with electric field gradients, 2 runs (11 atoms): 64 s (637 k-points) and 1.8 min (1,296 k-points) on 4 vCPUs (Intel Xeon).", "r²SCAN single point (11 atoms, 637 k-points): 89 s on 4 vCPUs (Intel Xeon).", "Together these used 17 vCPU-minutes."]}}